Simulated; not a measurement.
{"formula": "BaTiO3", "space_group": "Pm-3m", "property": "relaxed structure and ground state", "method": {"name": "vdW-DF2", "program": "VASP 6.6.1", "in_general": "The crystal is relaxed with density functional theory in VASP, a plane-wave PAW code, using vdW-DF2, a nonlocal van der Waals functional, with spin. DFT starts from a learned potential's guess (PET-MAD or PET-OMat) where that lies near the starting structure, and from the starting structure too where the guess goes far. A few collinear magnetic orders are tried wherever a moment survives, and the relaxation keeps the starting symmetry unless such an order lowers it. All this is at 0 K, for perfectly ordered crystals, without zero-point energy, spin–orbit coupling or a Hubbard U. VASP gives the energies, forces and stresses, and our own optimiser moves the atoms and the cell, with the stress corrected for the finite cutoff."}, "structure": {"cell": {"a": 4.088}, "sites": [["Ba", "1a", 0, 0, 0], ["Ti", "1b", 0.5, 0.5, 0.5], ["O", "3c", 0, 0.5, 0.5]], "relaxed_in": "vdW-DF2", "starting_structure": "a calculated one from the Materials Project", "before_relaxation": {"space_group": "Pm-3m", "cell": {"a": 3.993}, "sites": [["Ba", "1a", 0, 0, 0], ["Ti", "1b", 0.5, 0.5, 0.5], ["O", "3c", 0, 0.5, 0.5]]}}, "values": {"volume_Å3_per_atom": 13.66, "density_g_per_cm3": 5.67, "formation_energy_eV_per_atom": -3.429, "band_gap_eV": 1.69, "least_direct_gap_eV": 1.85, "magnetic_order": "none"}, "measured": ["Measured at 298 K, in space group P4mm: a = 3.990 Å and c = 4.023 Å (Aimi et al., Journal of the Ceramic Society of Japan, 2020; COD 1559964). The relaxed volume is 6.7% larger. The relaxed crystal is more symmetric than the measured one: its cell's shape differs by strains of up to 0.6%, and its atoms are displaced by up to 0.11 Å."], "notes_on_the_results": {"notes": ["Relaxed BaTiO₃: space group Pm-3m, 5 atoms in the primitive cell, 13.66 Å³ per atom, 5.67 g/cm³", "Neighbours: Ba has 12 O at 2.89 Å [BaO₁₂ cuboctahedron]. Ti has 6 O at 2.04 Å [TiO₆ octahedron]. O has 2 Ti at 2.04 Å (180° apart) and 4 Ba at 2.89 Å. The shortest Ba–Ti distance is 3.54 Å.", "Formation energy: −3.429 eV per atom, from bcc Ba (space group Im-3m), hcp Ti (space group P6_3/mmc) and O₂ molecules.", "Magnetism: no moments survive from a start with parallel spins.", "Band gap (vdW-DF2): 1.69 eV, indirect, from R to Γ. The least direct gap is 1.85 eV, at Γ."]}, "run_times": {"this_calculation": ["The learned potential PET-MAD, first guess at the structure, which DFT may not use (5 atoms): 10 s on 4 vCPUs (AMD EPYC).", "VASP, vdW-DF2 single point, 2 runs (5 atoms): 23 s (5×5×5 k-mesh, spin-polarised, light settings) and 27 s (250 k-points) on 16 vCPUs.", "The learned potential PET-OMat, finite-difference Hessian to precondition DFT's relaxation (5 atoms): 13 s on 4 vCPUs (AMD EPYC).", "VASP, vdW-DF2 relaxation (5 atoms, 5×5×5 k-mesh, 3 steps): 34 s on 16 vCPUs (AMD EPYC).", "VASP, vdW-DF2 single point with band energies (5 atoms, 128 k-points, bands at 52 k-points): 28 s on 16 vCPUs (Intel Xeon).", "Together these used 31 vCPU-minutes."]}}